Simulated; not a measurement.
{"formula": "TaON", "space_group": "C2/m", "property": "relaxed structure and formation energy", "method": {"name": "r²SCAN", "program": "dft", "known_error": "On oxides and halides in our tests, it missed measured formation enthalpies by 0.07 eV per atom and volumes by 1% on average. Its competing phases and elements may have used one too. Put on one zero, their energies agreed within 0.13 meV per atom in nine of ten, but about one magnetic run in fifty ended in another state."}, "notes": ["A learned potential took the relaxation's first steps, and DFT finished it. No distortion of lower symmetry was looked for, except any that an order of spins or orbitals brings, so the crystal may be unstable against one.", "The values with spin–orbit coupling rest on a further run, with no atom moved. All the others leave it out.", "The hull is built from a list of measured and predicted phases of these elements, in the same method. Most of those were relaxed by a learned potential and then loosely by DFT, which in a few left the potential's cell as it was.", "In our tests the cohesive energies of 22 transition metals missed by 0.4 eV per atom on average, and a compound carries its elements' errors in proportion.", "A label such as Ta1 counts that element's sites, in the structure's order.", "The formation energy is relative to bcc Ta, O₂ molecules and N₂ molecules.", "A real form can lie above another if it is made at high pressure or temperature. DFT can also misrank two forms, as r²SCAN puts rutile above anatase, and hcp Co above bcc.", "The gap in r²SCAN is typically 20 to 30% too narrow, by our tests."], "caution": "Some of these results are doubtful; see the notes after them.", "structure": {"cell": {"a": 13.063, "b": 3.857, "c": 6.722, "beta": 107.68}, "sites": [["Ta", "4i", 0.1023, 0, 0.2078], ["Ta", "4i", 0.1885, 0, 0.8049], ["O", "4i", 0.1403, 0, 0.5065], ["O", "4i", 0.3649, 0, 0.7892], ["N", "4i", 0.0543, 0, 0.863], ["N", "4i", 0.2586, 0, 0.1476]], "relaxed_in": "r²SCAN", "before_relaxation": {"source": "a measured one from the Crystallography Open Database", "space_group": "C2/m", "cell": {"a": 12.986, "b": 3.891, "c": 6.725, "beta": 107.41}, "sites": [["Ta", "4i", 0.1024, 0, 0.2063], ["Ta", "4i", 0.189, 0, 0.8058], ["O", "4i", 0.1414, 0, 0.5069], ["O", "4i", 0.3653, 0, 0.7891], ["N", "4i", 0.0542, 0, 0.8628], ["N", "4i", 0.2586, 0, 0.1475]]}}, "values": {"formation_energy_eV_per_atom": -2.137, "energy_above_hull_meV_per_atom": 42, "cohesive_energy_eV_per_atom": 7.33, "band_gap_eV": 2.64, "gap_is_direct": false, "least_direct_gap_eV": 2.88, "density_g_per_cm3": 8.68, "volume_Å3_per_atom": 13.44, "magnetic_order": "none", "formation_energy_with_spin_orbit_eV_per_atom": -2.131, "band_gap_with_spin_orbit_eV": 2.63, "least_direct_gap_with_spin_orbit_eV": 2.83, "dimensions_of_bonding": 3, "is_polar": false, "nearest_neighbours_Å": {"Ta–N": 1.91, "Ta–O": 1.91}, "neighbours": {"Ta1": "3 O (1 at 1.92 and 2 at 1.97 Å) and 3 N (1 at 1.95, 1 at 2.20 and 1 at 2.21 Å) [TaO₃N₃ octahedron, uneven bonds, angles 78 to 103°]", "Ta2": "4 N (1 at 1.91, 2 at 2.04 and 1 at 2.21 Å) and 2 O at 1.91 and 2.34 Å [TaN₄O₂ octahedron, uneven bonds, angles 73 to 105°]", "O1": "2 Ta at 1.91 and 1.92 Å (176° apart)", "O2": "3 Ta (2 at 1.97 and 1 at 2.34 Å, the nearest two 155° apart)", "N1": "3 Ta (1 at 1.91, 1 at 1.95 and 1 at 2.21 Å, the nearest two 155° apart)", "N2": "4 Ta (2 at 2.04, 1 at 2.20 and 1 at 2.21 Å)"}, "shortest_distances_of_other_pairs_Å": {"Ta–Ta": 3.23}, "lowest_mixture_of_other_formulas": [{"formula": "Ta3O6N", "space_group": "Cm", "share_of_atoms": 0.556, "formation_energy_eV_per_atom": -2.808, "structure_is_from": "the Materials Project"}, {"formula": "Ta3N5", "space_group": "Cmcm", "share_of_atoms": 0.444, "formation_energy_eV_per_atom": -1.274, "structure_is_from": "the Materials Project"}], "energy_above_that_mixture_meV_per_atom": -11}, "measured": ["Measured at an unlisted temperature: a = 12.986 Å, b = 3.891 Å, c = 6.725 Å and β = 107.41° (Schilling et al., Angewandte Chemie (Edition international) 46, 2931, 2007; COD 1528855). The relaxed volume is 0.5% smaller. In the measured cell, the relaxed fractional coordinates put every atom within 0.02 Å of its measured place.", "The measured optical gap is about 2.15 eV, at an unstated temperature, taken here to be of the form with space group C2/m (quoted by Lüdtke et al., Inorganic Chemistry, 2014).", "Measured: band gap 2.03 eV (powder, optical).", "Measured: smallest direct gap 2.59 eV (powder, optical).", "Measured: volume 13.51 Å³/atom (diffraction)."], "notes_on_the_results": {"notes": ["Through its 3 O and 3 N, Ta1 shares edges with 4 Ta, and corners with 4 Ta (Ta–N/O–Ta 155 to 176°). Through its 2 O and 4 N, Ta2 shares edges with 5 Ta, and corners with 4 Ta (Ta–N/O–Ta 142 to 176°).", "The crystal lies 42 meV per atom above another structure of this formula, a measured one (COD 1525454) in space group P2_1/c. That structure has a formation energy of −2.179 eV per atom and 10.7 Å³ per atom, and is listed with 12 atoms in its primitive cell. On its own mesh of k-points, that structure's gap is 2.4 eV in r²SCAN.", "The relaxed crystal is itself among the listed phases, one from the Materials Project, and the Materials Project or the COD lists a sample in its space group.", "No moments survive from a start with parallel spins.", "The band gap is indirect, from a point near k = (0, 0.33, 0) to a point near k = (0.21, 0, 0.21). The least direct gap lies at the zone-boundary point k = (1, 0, 0). Here k is in the reciprocal axes of the conventional cell."]}, "run_times": {"relaxation_and_ground_state": ["r²SCAN single point, 3 runs (12 atoms): from 7 s (36 k-points) to 14 s (240 k-points) on 4 vCPUs (Intel Xeon), summing to 32 s.", "r²SCAN relaxation (12 atoms, 72 k-points, 7 steps): 4 s on 16 vCPUs (AMD EPYC).", "r²SCAN single point with band energies (12 atoms, 72 k-points, bands at 114 k-points): 4 s on 16 vCPUs (AMD EPYC).", "r²SCAN single point with band energies, 2 runs (12 atoms, 72 k-points): 12 s (bands at 26 k-points) and 24 s (bands at 51 k-points) on 4 vCPUs (Intel Xeon).", "r²SCAN+SOC single point with band energies (12 atoms, 36 k-points, bands at 13 k-points): 5 s on 16 vCPUs (AMD EPYC).", "Together these used 8.0 vCPU-minutes."]}}